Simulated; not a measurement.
{"formula": "AgAlCr4Se8", "space_group": "F-43m", "property": "lattice thermal conductivity", "of": {"temperature_K": 300}, "method": {"name": "the phonons' Boltzmann equation with three-phonon, four-phonon and isotope scattering but none by spins, and wave-like tunnelling between branches, on forces from r²SCAN", "program": "The DFT code, phono3py 4.13 and FourPhonon 1.3, with our own scripts for the force constants", "known_error": "In our test of r²SCAN near 300 K on 44 crystals that are bonded in three dimensions, it lay typically 13% above single crystals' measured values and 50% above polycrystals', and one in ten was off by a factor of 2. None of those was a metal or a magnet, or held hydrogen."}, "notes": ["The crystal is taken as perfectly ordered, and any mixing of its elements on one kind of site, as in a solid solution, would usually lower the conductivity, and greatly if their masses differ widely.", "The conductivity is a mean over directions, for the perfect lattice as it is at 0 K, whether or not that survives to this temperature.", "The force constants were fitted to the forces in 56 randomly displaced supercells, with Born charges found by perturbation theory with PBEsol+U, on the crystal as relaxed in that, with a U of 2.8 eV on Cr.", "The forces are those of the ferromagnetic state that was calculated, at 0 K. Heat that the spins carry is left out, and so is their scattering of phonons. That scattering would lower the lattice's part, above all where the spins are disordered. In our test at 300 K, MnF₂, MnO and MnTe, and NiO and Fe₂O₃ with a U, came out at 0.7 to 1.4 times their measured conductivities, but Cr₂O₃ at 3.4 times.", "The strongest bonds set the cubic forces' share, which says little of a loosely held atom.", "The carriers' medians are weighted by the heat that each mode carries, and that of the free path needn't be the product of the other two. These medians follow whichever modes still carry the heat, so more scattering can raise them.", "Branches are counted from the lowest at each wavevector.", "The phonons' mesh has 729 wavevectors, and a listed mode's share of the heat is that of all its equivalent wavevectors together. The modes nearest Γ also stand for the longer waves that the mesh misses, so their shares, and those of the lowest frequencies, depend on the mesh.", "Tunnelling between branches is in the conductivity, and is left out of the shares of the heat and of the medians.", "An element's sites are numbered in the order in which the structure lists them.", "The heat capacity and the diffusivity too are the vibrations' alone.", "Wavevectors q are in the reciprocal axes of the conventional cell.", "The remaining notes are on the crystal's structure and ground state.", "r²SCAN can choose the wrong magnetic order, or give one to a crystal that really has none."], "caution": "The crystal's structure or ground state is in some doubt; see the notes after the results.", "structure": {"cell": {"a": 10.638}, "sites": [["Ag", "4a", 0, 0, 0], ["Al", "4c", 0.25, 0.25, 0.25], ["Cr", "16e", 0.6285, 0.6285, 0.6285], ["Se", "16e", 0.3825, 0.3825, 0.3825], ["Se", "16e", 0.8615, 0.8615, 0.8615]], "relaxed_in": "r²SCAN", "starting_structure": "a calculated one, made by putting other elements into a structure from the Materials Project or the Crystallography Open Database and relaxing it with the learned potential PET-OMat"}, "values": {"conductivity_W_per_m_K": 5.5, "isotopically_pure_conductivity_W_per_m_K": 5.6, "conductivity_in_100_nm_grains_W_per_m_K": 2.4, "frequency_below_which_heat_is_carried_in_100_nm_grains_cm-1": {"50%": 48, "90%": 127}, "percent_of_heat_by_the_lowest_three_branches_in_100_nm_grains": 72, "lattice_thermal_diffusivity_mm2_per_s": 3.1, "isochoric_heat_capacity_MJ_per_m3_K": 1.79, "heat_carriers": {"median_free_path_nm": 150, "median_speed_km_per_s": 2.2, "median_lifetime_ps": 55, "percent_of_heat_capacity_that_carries_half_the_heat": 0.4}, "frequency_below_which_heat_is_carried_cm-1": {"50%": 29, "90%": 92}, "percent_of_heat_by_frequency_cm-1": {"0 to 20": 20, "20 to 40": 43, "40 to 60": 21, "60 to 80": 4, "80 to 100": 3, "100 to 120": 3, "120 to 140": 3, "over 140": 3}, "percent_of_heat_by_branch": {"1": 26, "2": 32, "3": 29, "4": 1, "5": 0, "6": 1, "7 to 42": 10}, "modes_that_carry_the_most_heat": [{"branch": 3, "at": "q = (1/9, 1/9, 1/9)", "equivalent_wavevectors": 8, "frequency_cm-1": 29, "speed_km_per_s": 4.7, "lifetime_ps": 120, "percent_of_heat": 13.0}, {"branch": 2, "at": "q = (1/9, 1/9, 1/9)", "equivalent_wavevectors": 8, "frequency_cm-1": 14, "speed_km_per_s": 2.2, "lifetime_ps": 240, "percent_of_heat": 6.0}, {"branch": 1, "at": "q = (1/9, 1/9, 1/9)", "equivalent_wavevectors": 8, "frequency_cm-1": 14, "speed_km_per_s": 2.2, "lifetime_ps": 240, "percent_of_heat": 6.0}, {"branch": 2, "at": "q = (2/9, 2/9, 0)", "equivalent_wavevectors": 12, "frequency_cm-1": 25, "speed_km_per_s": 2.5, "lifetime_ps": 120, "percent_of_heat": 4.6}, {"branch": 2, "at": "q = (1/3, 1/9, 1/9)", "equivalent_wavevectors": 24, "frequency_cm-1": 28, "speed_km_per_s": 2.2, "lifetime_ps": 84, "percent_of_heat": 4.5}, {"branch": 1, "at": "q = (1/3, 1/9, 1/9)", "equivalent_wavevectors": 24, "frequency_cm-1": 27, "speed_km_per_s": 2.4, "lifetime_ps": 68, "percent_of_heat": 4.2}, {"branch": 3, "at": "q = (1/3, 1/9, 1/9)", "equivalent_wavevectors": 24, "frequency_cm-1": 51, "speed_km_per_s": 4.0, "lifetime_ps": 24, "percent_of_heat": 4.2}, {"branch": 2, "at": "q = (2/9, 0, 0)", "equivalent_wavevectors": 6, "frequency_cm-1": 18, "speed_km_per_s": 2.5, "lifetime_ps": 170, "percent_of_heat": 3.8}], "heat_capacity_weighted_anharmonic_linewidth_percent_of_frequency": 1.0, "cubic_forces_at_classical_thermal_displacements_percent_of_harmonic": 17, "four_phonon_percent_of_heat_carrying_phonons_scattering": 7, "tunnelling_percent_of_conductivity": 3}, "ground_state": {"method": "r²SCAN", "program": "dft", "energy_above_hull_meV_per_atom": 0, "magnetic_order": "ferromagnetic"}, "notes_on_the_results": {"notes": ["The conductivity would be 7% higher without four-phonon scattering, and unchanged in the relaxation-time approximation.", "Our own correction for the longest sound waves, which phono3py's mesh samples poorly, gives 18% of the conductivity.", "The grains' walls are taken to scatter every phonon. The conductivity in grains includes 0.15 W/(m K) of tunnelling, which was calculated again with the walls' scattering added to the modes' widths.", "Tunnelling isn't calculated again for the mean values without four-phonon scattering and with one isotope of each element, but is held at 0.16 W/(m K).", "By the fitted force constants, the lowest optical mode at Γ is 79 cm⁻¹, with 65% of its kinetic energy on Ag and 29% on Se (17% on Se2 and 12% on Se1); and the lowest mode of the waves that double the cell, at L, is 46 cm⁻¹, moving the atoms mostly across the wavevector, with 57% of its kinetic energy on Se (37% on Se2 and 20% on Se1), 23% on Ag and 20% on Cr. A mode can be low because its atoms are heavy, so these shares needn't show which atom is held most loosely.", "A separate calculation of its harmonic spectrum, by frozen waves, found no imaginary mode at its own wavevectors.", "The remaining notes are on the crystal's structure and ground state.", "Without a U, the gap in r²SCAN of a compound with moments on an open d shell can be several times too narrow."]}, "run_times": {"this_property": ["Drawing of randomly displaced supercells: 1 s on 4 vCPUs (AMD EPYC).", "r²SCAN single point, 60 runs (spin-polarised): from 22 s (42 atoms, 9 k-points) to 1.7 min (70 atoms, 12 k-points) on 16 vCPUs (AMD EPYC), summing to 48 min.", "PBEsol+U single point, 9 runs (14 atoms, spin-polarised): from 7 s (16 k-points, light settings) to 38 s (5×5×5 k-mesh) on 4 vCPUs, summing to 3.5 min.", "PBEsol+U relaxation (14 atoms, 4×4×4 k-mesh, spin-polarised, 5 steps): 24 s on 4 vCPUs (AMD EPYC).", "PBEsol+U search for the lowest filling of the orbitals (14 atoms, 2×2×2 k-mesh, spin-polarised, light settings): 16 s on 4 vCPUs (Intel Xeon).", "PBEsol+U single point with band energies, 3 runs (14 atoms, 5×5×5 k-mesh, spin-polarised): from 21 s (bands at 6 k-points) to 47 s (bands at 33 k-points) on 4 vCPUs (Intel Xeon), summing to 98 s.", "PBEsol+U DFPT permittivity and Born charges with their ground state (14 atoms, 5×5×5 k-mesh, further k-points of its own for the field's response, spin-polarised): 55 s on 16 vCPUs (AMD EPYC).", "phono3py and FourPhonon, phonon Boltzmann transport with three-phonon scattering and randomly sampled four-phonon processes, after a fit of force constants to given forces (14 atoms, 729 three-phonon q-points): 92 s on 16 vCPUs (Intel Xeon).", "Together these used 14 vCPU-hours."]}}